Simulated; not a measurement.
{"formula": "RbLiGa2Br8", "space_group": "R-3", "property": "Bader charges", "method": {"name": "r²SCAN+rVV10, with Bader's analysis of the density", "program": "our DFT code", "known_error": "In our tests on over 100 crystals, our DFT code's and VASP's mean charges of an element differed by 0.01 e in the median, and by about 0.3 e at most, in perchlorates, where our DFT code's match a calculation with all the electrons."}, "notes": ["A Bader charge is not an oxidation state: in a salt it's usually smaller, and in an alloy it also counts how the atoms share the space.", "Our own script averages the atoms' charges, and gives any maximum of the density on a bond between two like atoms of a non-metal or metalloid to those atoms.", "The remaining notes are on the crystal's structure and ground state.", "The gap of a halide in r²SCAN+rVV10 is typically 25 to 35% too narrow, by our tests."], "structure": {"cell": {"a": 6.618, "c": 28.29}, "sites": [["Rb", "3a", 0, 0, 0], ["Li", "3b", 0, 0, 0.5], ["Ga", "6c", 0, 0, 0.2484], ["Br", "6c", 0, 0, 0.3309], ["Br", "18f", -0.0079, 0.3337, 0.2236]], "relaxed_in": "r²SCAN+rVV10", "starting_structure": "a calculated one from the Alexandria database"}, "values": {"mean_charges_e": {"Rb": 0.88, "Li": 0.92, "Ga": 1.4, "Br": -0.58}, "mean_basin_volumes_Å3": {"Rb": 30.4, "Li": 4.0, "Ga": 12.6, "Br": 37.3}}, "ground_state": {"method": "r²SCAN+rVV10", "program": "our DFT code", "energy_above_hull_meV_per_atom": 1, "magnetic_order": "none"}, "run_times": {"this_property": ["Our DFT code, r²SCAN+rVV10 single point with Bader charges (12 atoms, 108 k-points): 41 s on 4 vCPUs (Intel Xeon)."]}}